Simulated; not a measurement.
{"series": "Responses to fields and strains: Al0.75Sc0.25N with n Y on cation sites, in a cell of 48 formula units, as a film at +2% strain", "what_changes": "the number n", "about": "These values are gathered from the members' own records, and the series may have further members that aren't given here. A pair of members is compared in the methods that have both. The methods disagree on it if two put it in opposite orders, each by more than any stated margin, and it's otherwise too close to tell if one is within that margin. Signs are counted likewise. A percentage is null where the mean size is within the margin. Agreement between methods doesn't show that they're right.", "quantities": [{"quantity": "the wurtzite phase's static permittivity along c", "methods_and_checks": ["DFT, for one domain at 0 K, from structures that the learned potential PET-MAD proposed. Each functional has its own relaxations. Against measurements, the static permittivity of stress-free cells in r²SCAN+rVV10 had errors of −35 to +15% (9 values) in AlN and its alloys."], "members": [{"member": "n = 0 (Al36Sc12N48)", "r²SCAN+rVV10": 13.39, "r²SCAN": 13.36, "PBEsol": 14.54, "LDA": 14.35}, {"member": "n = 4 (Al32Sc12Y4N48)", "r²SCAN+rVV10": 14.84, "r²SCAN": 14.86, "PBEsol": 16.17, "LDA": 15.91}, {"member": "n = 8 (Al28Sc12Y8N48)", "r²SCAN+rVV10": 16.03, "r²SCAN": 16.0, "PBEsol": 17.71, "LDA": 17.51}], "agreement": {"margin": 0.05, "all methods": {"on_each_member's_sign": {"agree": 3, "disagree": 0}, "on_each_pair's_order": {"agree": 3, "disagree": 0}}, "r²SCAN against r²SCAN+rVV10": {"on_each_member's_sign": {"agree": 3, "disagree": 0}, "on_each_pair's_order": {"agree": 3, "disagree": 0}, "mean_difference": -0.0133, "mean_absolute_difference_as_percent_of_the_mean_size": 0.2, "mean_absolute_difference_in_changes_between_members_as_percent_of_their_mean_size": 1.9}, "PBEsol against r²SCAN+rVV10": {"on_each_member's_sign": {"agree": 3, "disagree": 0}, "on_each_pair's_order": {"agree": 3, "disagree": 0}, "mean_difference": 1.39, "mean_absolute_difference_as_percent_of_the_mean_size": 9.4, "mean_absolute_difference_in_changes_between_members_as_percent_of_their_mean_size": 20.1}, "LDA against r²SCAN+rVV10": {"on_each_member's_sign": {"agree": 3, "disagree": 0}, "on_each_pair's_order": {"agree": 3, "disagree": 0}, "mean_difference": 1.17, "mean_absolute_difference_as_percent_of_the_mean_size": 7.9, "mean_absolute_difference_in_changes_between_members_as_percent_of_their_mean_size": 19.7}}}, {"quantity": "the wurtzite phase's e33, in C/m²", "methods_and_checks": ["DFT, for one domain at 0 K, from structures that the learned potential PET-MAD proposed. Each functional has its own relaxations. Against measurements, the constants e of stress-free cells in r²SCAN+rVV10 had errors of −13 to +24% (14 values) in AlN and its alloys."], "members": [{"member": "n = 0 (Al36Sc12N48)", "r²SCAN+rVV10": 2.88, "r²SCAN": 2.79, "PBEsol": 3.1, "LDA": 3.25}, {"member": "n = 4 (Al32Sc12Y4N48)", "r²SCAN+rVV10": 2.92, "r²SCAN": 2.84, "PBEsol": 3.17, "LDA": 3.3}, {"member": "n = 8 (Al28Sc12Y8N48)", "r²SCAN+rVV10": 3.08, "r²SCAN": 2.99, "PBEsol": 3.42, "LDA": 3.57}], "agreement": {"margin": 0.015, "all methods": {"on_each_member's_sign": {"agree": 3, "disagree": 0}, "on_each_pair's_order": {"agree": 3, "disagree": 0}}, "r²SCAN against r²SCAN+rVV10": {"on_each_member's_sign": {"agree": 3, "disagree": 0}, "on_each_pair's_order": {"agree": 3, "disagree": 0}, "mean_difference": -0.0867, "mean_absolute_difference_as_percent_of_the_mean_size": 2.9, "mean_absolute_difference_in_changes_between_members_as_percent_of_their_mean_size": 5.0}, "PBEsol against r²SCAN+rVV10": {"on_each_member's_sign": {"agree": 3, "disagree": 0}, "on_each_pair's_order": {"agree": 3, "disagree": 0}, "mean_difference": 0.27, "mean_absolute_difference_as_percent_of_the_mean_size": 9.1, "mean_absolute_difference_in_changes_between_members_as_percent_of_their_mean_size": 60.0}, "LDA against r²SCAN+rVV10": {"on_each_member's_sign": {"agree": 3, "disagree": 0}, "on_each_pair's_order": {"agree": 3, "disagree": 0}, "mean_difference": 0.413, "mean_absolute_difference_as_percent_of_the_mean_size": 14.0, "mean_absolute_difference_in_changes_between_members_as_percent_of_their_mean_size": 60.0}}}, {"quantity": "the wurtzite phase's d33 with its plane clamped, in pm/V", "methods_and_checks": ["DFT, for one domain at 0 K, from structures that the learned potential PET-MAD proposed. Each functional has its own relaxations. Against measurements, the constants d of stress-free cells in r²SCAN+rVV10 had errors of −22 to +28% (9 values) in AlN and its alloys."], "members": [{"member": "n = 0 (Al36Sc12N48)", "r²SCAN+rVV10": 14.42, "r²SCAN": 13.79, "PBEsol": 17.95, "LDA": 18.39}, {"member": "n = 4 (Al32Sc12Y4N48)", "r²SCAN+rVV10": 15.49, "r²SCAN": 14.97, "PBEsol": 19.5, "LDA": 19.62}, {"member": "n = 8 (Al28Sc12Y8N48)", "r²SCAN+rVV10": 18.36, "r²SCAN": 17.67, "PBEsol": 23.79, "LDA": 24.02}], "agreement": {"margin": 0.05, "all methods": {"on_each_member's_sign": {"agree": 3, "disagree": 0}, "on_each_pair's_order": {"agree": 3, "disagree": 0}}, "r²SCAN against r²SCAN+rVV10": {"on_each_member's_sign": {"agree": 3, "disagree": 0}, "on_each_pair's_order": {"agree": 3, "disagree": 0}, "mean_difference": -0.613, "mean_absolute_difference_as_percent_of_the_mean_size": 3.8, "mean_absolute_difference_in_changes_between_members_as_percent_of_their_mean_size": 4.3}, "PBEsol against r²SCAN+rVV10": {"on_each_member's_sign": {"agree": 3, "disagree": 0}, "on_each_pair's_order": {"agree": 3, "disagree": 0}, "mean_difference": 4.32, "mean_absolute_difference_as_percent_of_the_mean_size": 26.9, "mean_absolute_difference_in_changes_between_members_as_percent_of_their_mean_size": 48.2}, "LDA against r²SCAN+rVV10": {"on_each_member's_sign": {"agree": 3, "disagree": 0}, "on_each_pair's_order": {"agree": 3, "disagree": 0}, "mean_difference": 4.59, "mean_absolute_difference_as_percent_of_the_mean_size": 28.5, "mean_absolute_difference_in_changes_between_members_as_percent_of_their_mean_size": 42.9}}}, {"quantity": "the wurtzite phase's thickness coupling kt², in %", "methods_and_checks": ["DFT, for one domain at 0 K, from structures that the learned potential PET-MAD proposed. Each functional has its own relaxations. Against measurements, the coupling of stress-free cells in r²SCAN+rVV10 had errors of −4 to +94% (7 values) in AlN and its alloys."], "members": [{"member": "n = 0 (Al36Sc12N48)", "r²SCAN+rVV10": 25.9, "r²SCAN": 24.5, "PBEsol": 30.2, "LDA": 32.0}, {"member": "n = 4 (Al32Sc12Y4N48)", "r²SCAN+rVV10": 25.6, "r²SCAN": 24.4, "PBEsol": 30.2, "LDA": 31.5}, {"member": "n = 8 (Al28Sc12Y8N48)", "r²SCAN+rVV10": 28.5, "r²SCAN": 27.1, "PBEsol": 34.1, "LDA": 35.6}], "agreement": {"margin": 0.15, "all methods": {"on_each_member's_sign": {"agree": 3, "disagree": 0}, "on_each_pair's_order": {"agree": 2, "disagree": 0, "too_close_to_tell": 1}}, "r²SCAN against r²SCAN+rVV10": {"on_each_member's_sign": {"agree": 3, "disagree": 0}, "on_each_pair's_order": {"agree": 2, "disagree": 0, "too_close_to_tell": 1}, "mean_difference": -1.33, "mean_absolute_difference_as_percent_of_the_mean_size": 5.0, "mean_absolute_difference_in_changes_between_members_as_percent_of_their_mean_size": 6.9}, "PBEsol against r²SCAN+rVV10": {"on_each_member's_sign": {"agree": 3, "disagree": 0}, "on_each_pair's_order": {"agree": 2, "disagree": 0, "too_close_to_tell": 1}, "mean_difference": 4.83, "mean_absolute_difference_as_percent_of_the_mean_size": 18.1, "mean_absolute_difference_in_changes_between_members_as_percent_of_their_mean_size": 44.8}, "LDA against r²SCAN+rVV10": {"on_each_member's_sign": {"agree": 3, "disagree": 0}, "on_each_pair's_order": {"agree": 3, "disagree": 0}, "mean_difference": 6.37, "mean_absolute_difference_as_percent_of_the_mean_size": 23.9, "mean_absolute_difference_in_changes_between_members_as_percent_of_their_mean_size": 41.4}}}, {"quantity": "the wurtzite phase's C33, in GPa", "methods_and_checks": ["DFT, for one domain at 0 K, from structures that the learned potential PET-MAD proposed. Each functional has its own relaxations. Against measurements, the stiffness of stress-free cells in r²SCAN+rVV10 had errors of −16 to +14% (19 values) in AlN and its alloys."], "members": [{"member": "n = 0 (Al36Sc12N48)", "r²SCAN+rVV10": 200.0, "r²SCAN": 202.0, "PBEsol": 173.0, "LDA": 177.0}, {"member": "n = 4 (Al32Sc12Y4N48)", "r²SCAN+rVV10": 188.0, "r²SCAN": 190.0, "PBEsol": 163.0, "LDA": 168.0}, {"member": "n = 8 (Al28Sc12Y8N48)", "r²SCAN+rVV10": 168.0, "r²SCAN": 169.0, "PBEsol": 144.0, "LDA": 149.0}], "agreement": {"margin": 1.5, "all methods": {"on_each_member's_sign": {"agree": 3, "disagree": 0}, "on_each_pair's_order": {"agree": 3, "disagree": 0}}, "r²SCAN against r²SCAN+rVV10": {"on_each_member's_sign": {"agree": 3, "disagree": 0}, "on_each_pair's_order": {"agree": 3, "disagree": 0}, "mean_difference": 1.67, "mean_absolute_difference_as_percent_of_the_mean_size": 0.9, "mean_absolute_difference_in_changes_between_members_as_percent_of_their_mean_size": 3.1}, "PBEsol against r²SCAN+rVV10": {"on_each_member's_sign": {"agree": 3, "disagree": 0}, "on_each_pair's_order": {"agree": 3, "disagree": 0}, "mean_difference": -25.3, "mean_absolute_difference_as_percent_of_the_mean_size": 13.7, "mean_absolute_difference_in_changes_between_members_as_percent_of_their_mean_size": 9.4}, "LDA against r²SCAN+rVV10": {"on_each_member's_sign": {"agree": 3, "disagree": 0}, "on_each_pair's_order": {"agree": 3, "disagree": 0}, "mean_difference": -20.7, "mean_absolute_difference_as_percent_of_the_mean_size": 11.2, "mean_absolute_difference_in_changes_between_members_as_percent_of_their_mean_size": 12.5}}}]}